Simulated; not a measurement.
{"material": "amorphous Nb₅₁Zn₂₆Ti₂₃ oxide", "family": "optical oxide films and glasses", "design": {"base": "Nb", "second": "Zn", "second_percent": 26, "third": "Ti", "third_percent": 23, "fourth": null, "fourth_percent": 0}, "nominal_atomic_percent": {"Nb": 17.03, "O": 66.61, "Ti": 7.68, "Zn": 8.68}, "method": "The learned potential PET-MAD-S 1.6 cooled 6 melts of about 99 atoms (starting temperature 3100 to 3700 K) at 69 to 82 K/ps, with its pressure corrected to DFT's, to 45% of their starting temperature, and then to 300 K in a few ps. r²SCAN+rVV10 then relaxed each glass's atoms and volume at 0 K. Springs kept the hot anions from pairing. So fast a quench leaves more disorder than a real glass has, and the composition may really crystallise or unmix. VASP then calculated the cells in r²SCAN+rVV10 at one k-point, without spin. A cell counts as relaxed if no force is over 0.15 eV/Å. A learned potential proposes how the ions follow a strain or a field, and directions in which it slides are pinned. That can leave one cell's modulus a fifth too high. The moduli are Voigt's averages, an upper bound. Neighbours are counted within 1.32 times the cation's usual distance to its three nearest anions, and their means are over the cations. The mean bond length averages each kind of bond's median. The formation energy is from the elements' crystals and molecules, whose runs had their own cutoff and k-meshes, with no correction. The electrons' responses are plain r²SCAN's. The spectrum is of independent electrons on a finer mesh, with the empty bands raised by HSE06's shift. Tauc's line is fitted where α is 30,000 to 200,000 per cm, and no gap is given where it ends well below the cells' lowest transitions. The index is at 633 nm, from ε∞ in a finite field, with that spectrum's dispersion.", "check_against_measurements": {"summary": "Against measurements on dense films and bulk glasses of oxides and oxynitrides, this method's mean error, and its root-mean-square error in a change, were: density 1% low and 5% (45 cases); Young's modulus 18% low and 21% (29 cases); index 1% high and 3% (34 cases); dielectric constant κ 3% low and 37% (76 cases); Tauc gap 13% low and 23% (31 cases, and 1 with no value). Over amorphous materials of all sorts, they were 1% high and 2% for 50 bond lengths, and 1% high and 13% for 53 coordination numbers. No formation energy or thermal conductivity was compared.", "properties": {"density": {"bar": "met", "least_change_taken_as_resolved": "12%"}, "Young's modulus": {"bar": "missed, with an error in a change of 21% (23% among films), against a bar of 11% and 64% for predicting no change", "least_change_taken_as_resolved": "26%"}, "refractive index": {"bar": "missed, with an error in a change of 4.1% among films, against a bar of 3.5% and 19% for predicting no change", "least_change_taken_as_resolved": "7%"}, "dielectric constant κ": {"bar": "missed, with an error in a change of 37% (45% among films), against a bar of 15% and 90% for predicting no change", "least_change_taken_as_resolved": "57%"}, "Tauc gap": {"bar": "missed, with an error in a change of 23%, against a bar of 9% and 39% for predicting no change", "least_change_taken_as_resolved": "26%"}, "mean bond length": {"bar": "missed, with an error in a change of 2.7% among films, against a bar of 2% and 22% for predicting no change", "least_change_taken_as_resolved": "4%"}, "mean coordination number": {"bar": "missed, with an error in a change of 13% (15% among films), against a bar of 10% and 69% for predicting no change", "least_change_taken_as_resolved": "17%"}}}, "density_g_per_cm3": {"mean": 4.598, "standard_error": 0.035, "cells": 5}, "youngs_modulus_gpa": {"mean": 88.774, "standard_error": 4.43, "cells": 5}, "refractive_index": {"mean": 2.196, "standard_error": 0.016, "cells": 3}, "static_dielectric_constant": {"mean": 22.994, "standard_error": 1.153, "cells": 3}, "tauc_gap_ev": {"mean": 4.232, "standard_error": 0.04, "cells": 3}, "mean_coordination": {"mean": 5.333, "standard_error": 0.051, "cells": 5}, "mean_bond_length_angstrom": {"mean": 1.964, "standard_error": 0.006, "cells": 5}, "formation_energy_ev_per_atom": {"mean": -2.734, "standard_error": 0.006, "cells": 5}, "reuss_lower_bound_on_youngs_modulus_gpa": 82.04, "neighbours": {"Nb": {"O": {"number": 5.726, "median_distance_angstrom": 1.971}}, "O": {"Nb": {"number": 1.462, "median_distance_angstrom": 1.971}, "Ti": {"number": 0.632, "median_distance_angstrom": 1.924}, "Zn": {"number": 0.581, "median_distance_angstrom": 1.99}}, "Ti": {"O": {"number": 5.474, "median_distance_angstrom": 1.924}}, "Zn": {"O": {"number": 4.442, "median_distance_angstrom": 1.99}}}, "spectrum": {"note": "Near and below the gap it includes the defect states that so fast a quench leaves.", "photon_energy_ev": [3.2, 3.7, 4.2, 4.7, 5.2, 5.7, 6.2, 6.7, 7.2], "epsilon_2": [0.0, 0.0, 0.03, 0.938, 3.263, 5.271, 5.967, 5.883, 5.554]}, "notes_on_the_results": {"remarks": ["Cell 2 gave no relaxation. The relaxation stalled.", "HSE06's highest filled and lowest empty levels at Γ, which may be a defect's, lie 4.18, 4.23, 4.36 eV apart in the cells. It puts the six levels on each side of the gap 1.14 eV further apart, on average, than r²SCAN does.", "Tauc's line is fitted to the cells' mean r²SCAN spectrum of independent electrons, raised by that much, where α is 30,000 to 200,000 cm⁻¹. α first reaches 10,000 cm⁻¹ at 4.35 eV and 100,000 cm⁻¹ at 4.80 eV.", "The cells' own indices are 2.178, 2.228, 2.182, and those cells' mean density is 4.587 g/cm³."]}, "run_times": ["melt and quench on the learned potential PET-MAD-S 1.6 (with VASP's single points, to correct its pressure), 6 runs (96 to 102 atoms): 4,093 to 4,752 s each on 4 vCPUs (Intel Xeon).", "r²SCAN+rVV10 relaxation in VASP, 6 runs (96 to 102 atoms): 747 to 12,397 s each on 16 vCPUs (AMD EPYC, Intel Xeon).", "r²SCAN response to a field in VASP, 3 runs (96 to 102 atoms): 1,366 to 3,335 s each on 16 vCPUs (AMD EPYC, Intel Xeon).", "r²SCAN response to a field in VASP (again, by damped steps, as the Born charges had missed their sum rule), 2 runs (96 to 102 atoms): 2,680 to 4,712 s each on 16 vCPUs (Intel Xeon).", "r²SCAN+rVV10 force constants in VASP, 3 runs (96 to 102 atoms): 1,587 to 1,990 s each on 16 vCPUs (Intel Xeon).", "r²SCAN+rVV10 elastic constants in VASP, 5 runs (96 to 102 atoms): 1,720 to 3,440 s each on 16 vCPUs (AMD EPYC, Intel Xeon).", "HSE06 levels in VASP, 3 runs (96 to 102 atoms): 224 to 363 s each on 16 vCPUs (AMD EPYC, Intel Xeon).", "r²SCAN optical spectrum in VASP, 3 runs (96 to 102 atoms): 752 to 1,202 s each on 16 vCPUs (AMD EPYC, Intel Xeon)."]}